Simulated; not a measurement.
{"formula": "Cd2SnSiAs4", "space_group": "I-4", "property": "point defect", "of": {"defect": "Co on Sn's site"}, "method": {"name": "r²SCAN+rVV10 supercell at one k-point, searched from several starting structures in PBEsol, corrected for its size, and set against HSE06's band edges", "program": "VASP 6.6.1, with our DFT code for the band edges and the permittivity, and pydefect 0.10.1 for the correction", "known_error": "Twenty-nine levels of Ti to Cu, nearly all in tetrahedral semiconductors, were 0.2 eV from measured ones on average, but both in gaps of over 3.5 eV were 0.8 too high; formation energies were 0.5 eV off for Schottky and Frenkel pairs, nearly all in halides, and a like calculation of neutral oxygen vacancies was 0.8 eV off."}, "notes": ["Charges from +3 to −3 were calculated, in a supercell of 48 atoms whose images lie 11.1 Å apart. There, at one mean-value k-point, away from Γ, VASP relaxed 31 defect structures with PBEsol, and then, with r²SCAN+rVV10, the best at each charge that the defect held. A relaxation stops, often at its first step in the second functional, once it is predicted to gain under 4 meV more in the first or 8 meV in the second, and that gain is counted. One that runs out of steps may have up to 50 meV left. The size correction (after Kumagai and Oba) uses a static permittivity of 15.1 to 15.3 by axis."], "caution": "Some of these results are doubtful; see the notes after them.", "values": {"host_band_gap_eV": 0.91, "stable_charges": [1, 0, -1, -2], "transition_levels": [{"charges": "+1/0", "above_valence_band_eV": 0.09, "below_conduction_band_eV": 0.82}, {"charges": "0/-1", "above_valence_band_eV": 0.35, "below_conduction_band_eV": 0.56}, {"charges": "-1/-2", "above_valence_band_eV": 0.68, "below_conduction_band_eV": 0.23}], "formation_energy_with_fermi_level_at_valence_band_top_eV": {"+2": 2.41, "+1": 1.99, "0": 2.08, "-1": 2.43, "-2": 3.11, "-3": 4.96}, "formation_energy_with_fermi_level_in_mid_gap_eV": 1.98, "growth_for_these_energies": {"favours_the_defect": "most", "chemical_potentials_from_elements_at_0_K_eV": {"Co": -0.72, "Sn": -0.25}, "in_equilibrium_with": ["solid CdSiAs₂ from the Materials Project", "solid Cd₃As₂ from the Materials Project", "solid CoAs₃ from the Materials Project", "solid CoSi from the Materials Project"]}, "unpaired_electrons": {"+1": 0, "0": 1, "-1": 2, "-2": 3}, "capture_of_a_carrier": {"charge_before": 0, "captures": "electron", "zero_phonon_line_eV": 0.56, "relaxation_energy_eV": 0.1, "mean_phonon_energy_meV": null, "huang_rhys_factor": null, "classical_barrier_to_nonradiative_capture_eV": null, "emission_peak_if_radiative_eV": 0.46, "emission_width_at_300_K_eV": 0.17}}, "structure": {"cell": {"a": 6, "c": 11.447}, "sites": [["Cd", "2a", 0, 0, 0], ["Cd", "2c", 0, 0.5, 0.25], ["Sn", "2b", 0, 0, 0.5], ["Si", "2d", 0, 0.5, 0.75], ["As", "8g", 0.2279, 0.2697, 0.6333]], "relaxed_in": "r²SCAN+rVV10", "starting_structure": "a calculated one, made by putting other elements into a structure from the Materials Project or the Crystallography Open Database and relaxing it with the learned potential PET-OMat"}, "ground_state": {"method": "r²SCAN+rVV10", "program": "our DFT code", "energy_above_hull_meV_per_atom": 2, "magnetic_order": "none"}, "notes_on_the_results": {"notes": ["Aligned by the mean electrostatic potential, HSE06's valence-band top lies 0.16 eV below r²SCAN+rVV10's, and its conduction-band bottom 0.18 eV above r²SCAN+rVV10's, whose gap is 0.57 eV with the supercell's settings. These values leave out spin–orbit coupling, which narrows the ground state's gap by 0.07 eV. Unless it is said below, a deep level stays put while those edges move, so its depth changes by that edge's shift.", "At a charge of −1, with two unpaired electrons and 87% of the atoms' spin on one Co, it has 4 As at 2.36 Å, where Sn had 4 As at 2.61 Å. At a charge of −2, with three unpaired electrons and 85% of the atoms' spin on one Co, it has 4 As at 2.36 Å, where Sn had 4 As at 2.61 Å. At a charge of 0, with one unpaired electron and 78% of the atoms' spin on one Co, it has 4 As at 2.32 to 2.35 Å, where Sn had 4 As at 2.61 Å. At a charge of +1, it has 4 As at 2.27 Å, where Sn had 4 As at 2.61 Å.", "These energies put the crystal 2 meV per atom above its competing phases of other formulas, which is within the functional's error, so it is taken as level with them, which narrows the chemical potentials' range or fixes them.", "At a charge of 0 the defect can capture an electron from the conduction-band bottom, which frees 0.56 eV. The atoms then move, by 2.0 amu^½ Å in mass-weighted distance, and give 0.10 eV to phonons, so the emission peaks at 0.46 eV. Of that relaxation, 0.03 eV is the correction for the cell's size, mostly for the ions' polarisation beyond it. The motion and its forces are only those within the cell. They relax too little within the cell for the phonons' energy to be told from noise, but by a classical estimate the band is 0.17 eV wide at half its height at 300 K. As it came, that energy is 25 meV, for a Huang–Rhys factor of 3.7, which is only for information. The two states' parabolas cross 0.56 eV up, which is the classical barrier to capture without light. Any error in HSE06's gap passes into these energies. This isn't the light of a transition within Co's own d or f shells, which wasn't calculated. With so little relaxation the barrier can't be told from noise either. In our tests in GaN, this method's emission peaks were 0.15 to 0.9 eV too low.", "Where Co has a partly filled d or f shell, its levels are less sure, since r²SCAN misplaces such a shell. That near the conduction-band bottom, and at so high a charge, (−1/−2) may not lie in the gap at all, given the error of the correction for the cell's size.", "At a charge of +2, where it isn't stable, the last carriers may be the band's own, which only so small a cell holds near the defect. The level (+1/0) lies inside r²SCAN's own valence band, and would leave the gap if it moved with that edge to HSE06's. The level (+1/0) lies so near the valence-band top that the charge +1 may not be stable. Only the nearest neighbours are listed, so longer bonds may be left out.", "The remaining notes are on the crystal's structure and ground state.", "At its size, the gap in r²SCAN+rVV10 is typically 20 to 40% too narrow, by our tests, and can be under half the real one."]}, "run_times": {"this_property": ["Our DFT code, r²SCAN single point, 2 runs (8 atoms): 10 s (4×4×4 k-mesh) and 17 s (200 k-points) on 4 vCPUs (AMD EPYC).", "Our DFT code, r²SCAN single point with band energies, 3 runs (8 atoms, 5×5×5 k-mesh): from 9 s (bands at 4 k-points) to 34 s (bands at 97 k-points) on 4 vCPUs (AMD EPYC), summing to 54 s.", "Our DFT code, HSE06 single point with band energies (8 atoms, 75 k-points, bands at 3 k-points): 76 s on 16 vCPUs (AMD EPYC).", "Our DFT code, r²SCAN DFPT Γ-point phonons, permittivity and Born charges with their ground state (8 atoms, 200 k-points, further k-points of its own for the field's response): 2.5 min on 16 vCPUs (AMD EPYC).", "pydefect, finite-size charge corrections, 37 runs: 2 to 4 s each on 4 vCPUs, summing to 84 s.", "Its runs, timed or not, include those on the perfect crystal, and any on an element, but not those behind its hull of competing phases."]}}